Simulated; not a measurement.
{"step": "CH2CH(CH2)OH* → CH2C(CH2)OH* + H*", "face": "Ir(111)", "about": "Part of a network of reactions for the thermal atomic layer deposition of Ir on itself. The slab was cut from the crystal at rev-vdW-DF2's lattice (a = 3.859 Å), and is 11.1 Å thick, with its lowest 67% of atoms held. In rev-vdW-DF2's tests of this slab with Cl, CO and an adatom, a finer k-mesh than the energies' moved an energy of adsorption by up to 0.02 eV (1.0%), a wider cell (where the site was the same) by 0.05 eV (2.3%), and more held layers by 0.06 eV (2.9%), where the percentages are of those energies' mean size.", "method": "Plane-wave PAW DFT in our DFT code. rev-vdW-DF2 made the structures and vibrations, from starts that learned potentials proposed, and r²SCAN+rVV10, optB88-vdW and RPBE are single points on those structures. optB88-vdW is close kin to rev-vdW-DF2, so their agreement shows little, and RPBE has no dispersion, so it binds large fragments too weakly. A star marks what is adsorbed. Each fragment is alone in its cell on a clean face, where a film that grows is crowded and rough. Energies are electronic, with no zero-point energy unless they say so. The slab is Ir96, with its lowest 64 atoms held, in a cell of 1.03 nm² by 27.5 Å, with a dipole correction. Its k-mesh is 2×2 shifted for structures and 3×3 shifted for energies, which are extrapolated from a Gaussian smearing of 0.2 eV. Each energy had a search for lower electronic states. rev-vdW-DF2's also tested for a magnet, and the other methods have spin only where it found one. Wavenumbers are with the slab held still, so by the reduced mass the stretch of a bond to one of its atoms is too low, by up to about half where that atom is much the lighter. Reactants and products are each at their lowest found, and apart, from runs that aren't among those timed here. Atoms count as bonded within 1.22 times the sum of their covalent radii plus 0.1 Å, and hollows of different stacking aren't told apart.", "search": "The learned potential PET-MAD began 18 scans and 40 guesses with the bonds half made, and refined the lowest, which it also tried at 24 other places. Another learned potential climbed from 32 copies of the lowest tops. DFT tried 1 of the lowest paths, and a lower one may exist. Moves between sites and conformers are taken to be faster than the step. One calculator jumped between all these structures, which is the likely cause of any warning on its trajectory's energy.", "known_errors": ["Against 15 barriers of small molecules on Ru, Rh, Ir and NiAl, derived from measurements (three are those of functionals that match molecular beams, one of them RPBE), the mean absolute error was 0.41 eV (46% of the mean size) in rev-vdW-DF2, 0.50 (55%) in r²SCAN+rVV10, 0.35 (39%) in optB88-vdW and 0.16 (18%) in RPBE. On average rev-vdW-DF2 put the 7 from the gas 0.56 eV (77%) too low, the 5 splittings on the surface 0.29 eV (31%) too low and the 3 recombinations 0.28 eV (22%) too high. In rev-vdW-DF2, 29 differences between them of over 0.2 eV (0.87 on average) were 58% off, and 86% had the right sign. So rev-vdW-DF2 missed our pass mark (0.2 eV and 25%, with differences under 50% off and 85% right in sign). RPBE met it. Trends between faces are barely tested. No measured case had a halogen, a precursor or a large ligand, or was on Mo or a silicide.", "A random 162 steps were searched again on PET-MAD alone, about three times as hard and from another seed. In rev-vdW-DF2 its top was over 0.1 eV lower (about 14% of a typical barrier) in 24, and that much higher in 11. Only 10 of the lower ones were converged saddles that lead to the products, and those were at most 0.5 eV lower.", "As a test of the program alone, VASP made r²SCAN+rVV10 single points on the same structures for 1099 steps of smaller fragments without spin. Its barriers differed from our DFT code's by a mean 0.004 eV (0.6% of their mean size), and by at most 0.03."], "outcome": "The top is a saddle that was converged on DFT's forces, with a negative curvature along its mode. DFT relaxations from its two sides gave the structures before and after it. Those could stop at 0.05 eV/Å, so either may be a shelf and no true minimum.", "top_above_the_reactants_eV": {"rev-vdW-DF2": 0.57, "r²SCAN+rVV10": 0.63, "optB88-vdW": 0.62, "RPBE": 0.45, "range": "0.18 eV, 32% of their mean size (0.06 eV without RPBE)"}, "reaction_energy_eV": {"rev-vdW-DF2": -0.2, "r²SCAN+rVV10": -0.24, "optB88-vdW": -0.17, "RPBE": -0.24, "range": "0.07 eV, 33% of their mean size (0.07 eV without RPBE)", "signs": "agree"}, "rates": {"about": "By transition-state theory, at kT/h over the highest in free energy of the top and the two sides, with no tunnelling, diffusion or count of equivalent paths. Where two fragments meet, a constant is per site, and is to be multiplied by both coverages. The adsorbate's atoms vibrate harmonically on a rigid slab, with imaginary modes and those under 50 cm⁻¹ raised to that, which understates the entropy of what is loosely bound.", "°C": [200, 300, 400], "forward": {"rev-vdW-DF2_zero_point_change_to_the_top_eV": -0.17, "rev-vdW-DF2_prefactor_over_the_top_at_300_°C_per_s": "2.1e+13", "log10_rate_constant_per_s": {"rev-vdW-DF2": [9.0, 9.8, 10.4], "r²SCAN+rVV10": [8.3, 9.2, 9.9], "optB88-vdW": [8.4, 9.4, 10.0], "RPBE": [10.2, 10.9, 11.3], "range": [1.9, 1.7, 1.4], "range_without_RPBE": [0.7, 0.6, 0.5]}}, "backward": {"rev-vdW-DF2_zero_point_change_to_the_top_eV": -0.04, "rev-vdW-DF2_prefactor_over_the_top_at_300_°C_per_s": "2.0e+12", "log10_rate_constant_per_s": {"rev-vdW-DF2": [4.5, 5.9, 6.8], "r²SCAN+rVV10": [3.4, 5.0, 6.1], "optB88-vdW": [4.2, 5.7, 6.7], "RPBE": [5.4, 6.6, 7.5], "range": [2.0, 1.6, 1.4], "range_without_RPBE": [1.1, 0.9, 0.7]}}}, "in_rev-vdW-DF2": {"apart": {"CH2CH(CH2)OH*": "C to 1 Ir (×2); O to 1 Ir", "CH2C(CH2)OH*": "C to 1 Ir (×2)", "H*": "H to 1 Ir"}, "along_the_path": {"before": {"eV_against_the_top_on_the_structures_mesh": -0.13, "parting_C4–H5_Å": 1.19, "bonded": "C to 1 Ir (×2); H to 1 Ir"}, "top": {"eV_against_the_top_on_the_structures_mesh": 0.0, "parting_C4–H5_Å": 1.59, "bonded": "C to 1 Ir (×2); H to 1 Ir"}, "after": {"eV_against_the_top_on_the_structures_mesh": -0.47, "parting_C4–H5_Å": 2.74, "bonded": "C to 1 Ir (×2); H to 1 Ir"}}, "at_the_top": {"bonds_to_the_slab_Å": {"C1–Ir(s)": [2.12], "H5–Ir(s)": [1.66], "C6–Ir(s)": [2.12]}, "own_bonds_Å": {"C1–C4": 1.48, "C4–C6": 1.48, "C4–O9": 1.36}, "bader_charge_e": -0.05, "bader_charges_e": {"C1": -0.1, "C4": 0.58, "C6": -0.1, "O9": -1.04}, "work_function_eV": {"clean": 5.75, "with_it": 4.73}, "d_band_centre_of_the_bonded_atoms_when_clean_eV": -2.13, "largest_move_of_a_slab_atom_Å": 0.1, "wavenumbers_cm-1": "595i 107 131 140 218 336 337 437 512 590 608 662 683 728 841 974 1022 1067 1074 1112 1257 1361 1366 1398 1832 2915 2925 2973 3015 3585", "structure_Å": "C1 0.00 0.00 2.20; H2 -0.89 0.51 2.61; H3 0.91 0.48 2.59; C4 -0.08 -1.43 2.59; H5 1.06 -2.10 1.70; C6 -1.28 -2.20 2.20; H7 -2.17 -1.67 2.60; H8 -1.25 -3.22 2.62; O9 0.49 -1.82 3.76; H10 1.19 -1.18 4.01; Ir(s) -0.14 0.22 0.10; Ir(s) 1.23 -2.18 0.05; Ir(s) -1.53 -2.19 0.10"}}, "run_times": ["a search for a fragment's poses with the learned potential PET-MAD (106 atoms): 729 s on 16 vCPUs (AMD EPYC).", "a search for a step's saddles with the learned potential PET-MAD (106 atoms): 1,981 s on 16 vCPUs (AMD EPYC).", "rev-vdW-DF2 search for a saddle and its ends in our DFT code, with the learned potential PET-MAD choosing the steps (106 atoms): 772 s on 16 vCPUs (AMD EPYC).", "rev-vdW-DF2 relaxation of a slab in our DFT code (96 atoms): 58 s on 16 vCPUs (AMD EPYC).", "rev-vdW-DF2 single point on a slab in our DFT code, with a search for lower electronic states, 3 runs (96 to 106 atoms): 30 to 738 s each on 16 vCPUs (AMD EPYC).", "r²SCAN+rVV10 single point on a slab in our DFT code, with a search for lower electronic states, 2 runs (96 to 106 atoms): 206 to 455 s each on 16 vCPUs (AMD EPYC).", "optB88-vdW single point on a slab in our DFT code, with a search for lower electronic states, 2 runs (96 to 106 atoms): 52 to 132 s each on 16 vCPUs (AMD EPYC).", "RPBE single point on a slab in our DFT code, with a search for lower electronic states, 2 runs (96 to 106 atoms): 39 to 104 s each on 16 vCPUs (AMD EPYC).", "searches for saddles and their ends with a learned potential, and not DFT (106 atoms): 14 s on one shared H100.", "rev-vdW-DF2 force constants of an adsorbate by finite differences in our DFT code, 2 runs (106 atoms): 921 to 1,204 s each on 16 vCPUs (AMD EPYC)."]}